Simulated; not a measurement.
{"formula": "TaPt3", "space_group": "P2_1/m", "property": "relaxed structure and ground state", "method": {"name": "optB88-vdW", "program": "VASP 6.6.1", "in_general": "The crystal is relaxed with density functional theory in VASP, a plane-wave PAW code, using optB88-vdW, a nonlocal van der Waals functional, with spin. DFT starts from a learned potential's guess (PET-MAD or PET-OMat) where that lies near the starting structure, and from the starting structure too where the guess goes far. A few collinear magnetic orders are tried wherever a moment survives, and the relaxation keeps the starting symmetry unless such an order lowers it. All this is at 0 K, for perfectly ordered crystals, without zero-point energy, spin–orbit coupling or a Hubbard U. VASP gives the energies, forces and stresses, and our own optimiser moves the atoms and the cell, with the stress corrected for the finite cutoff."}, "structure": {"cell": {"a": 4.932, "b": 5.605, "c": 9.397, "beta": 100.61}, "sites": [["Ta", "2e", 0.1216, 0.25, 0.3776], ["Ta", "2e", 0.2874, 0.25, 0.8726], ["Pt", "2e", 0.708, 0.25, 0.1284], ["Pt", "2e", 0.8936, 0.25, 0.6245], ["Pt", "4f", 0.2088, 0.0012, 0.1227], ["Pt", "4f", 0.38, -0.0012, 0.6256]], "relaxed_in": "optB88-vdW", "starting_structure": "a measured one from the Crystallography Open Database", "before_relaxation": {"space_group": "P2_1/m", "cell": {"a": 4.869, "b": 5.537, "c": 9.267, "beta": 100.59}, "sites": [["Ta", "2e", 0.125, 0.25, 0.375], ["Ta", "2e", 0.2917, 0.25, 0.875], ["Pt", "2e", 0.7083, 0.25, 0.125], ["Pt", "2e", 0.875, 0.25, 0.625], ["Pt", "4f", 0.2083, 0, 0.125], ["Pt", "4f", 0.375, 0, 0.625]]}}, "values": {"volume_Å3_per_atom": 15.96, "density_g_per_cm3": 19.93, "formation_energy_eV_per_atom": -0.722, "band_gap_eV": 0.0, "magnetic_order": "none"}, "measured": ["Measured at an unlisted temperature: a = 4.869 Å, b = 5.537 Å, c = 9.267 Å and β = 100.59° (Transactions of the Metallurgical Society of AIME 233, 855, 1965; COD 1523695). The relaxed volume is 4.0% larger. In the measured cell, the relaxed fractional coordinates put every atom within 0.10 Å of its measured place."], "notes_on_the_results": {"notes": ["Relaxed TaPt₃: space group P2_1/m, 16 atoms in the primitive cell, 15.96 Å³ per atom, 19.93 g/cm³", "Neighbours: Ta1 has 12 Pt at 2.76 to 2.87 Å [anticuboctahedron]. Ta2 has 12 Pt at 2.75 to 2.87 Å [cuboctahedron]. Pt1 has 8 Pt at 2.80 to 2.85 Å and 4 Ta (2 at 2.80, 1 at 2.81 and 1 at 2.87 Å) [cuboctahedron]. Pt2 has 4 Ta (1 at 2.75, 1 at 2.76 and 2 at 2.80 Å) and 8 Pt at 2.78 to 2.90 Å [anticuboctahedron]. Pt3 has 8 Pt at 2.79 to 2.89 Å and 4 Ta at 2.82 to 2.87 Å [cuboctahedron]. Pt4 has 8 Pt at 2.78 to 2.90 Å and 4 Ta (2 at 2.82, 1 at 2.83 and 1 at 2.84 Å) [anticuboctahedron]. The shortest Ta–Ta distance is 3.95 Å.", "Formation energy: −0.722 eV per atom, from bcc Ta (space group Im-3m) and fcc Pt (space group Fm-3m).", "Magnetism: no moments. No lower state came from starting with parallel spins.", "Band gap (optB88-vdW): none, so it is a metal. The density of states at the Fermi level, averaged over about 0.1 eV, is 0.37 per eV per atom."]}, "run_times": {"this_calculation": ["The learned potential PET-MAD, first guess at the structure, which DFT may not use (16 atoms): 11 s on 4 vCPUs (AMD EPYC).", "VASP, optB88-vdW single point, 4 runs (16 atoms): from 1.7 min (108 k-points, light settings) to 3.8 min (108 k-points, spin-polarised, light settings) on 32 vCPUs (AMD EPYC), summing to 12 min.", "The learned potential PET-OMat, finite-difference Hessian to precondition DFT's relaxation (16 atoms): 9 s on 4 vCPUs (Intel Xeon).", "VASP, optB88-vdW relaxation (16 atoms, 90 k-points, 4 steps): 8.8 min on 32 vCPUs (AMD EPYC).", "VASP, optB88-vdW single point with band energies (16 atoms, 192 k-points, bands at 168 k-points): 7.4 min on 32 vCPUs (Intel Xeon).", "Together these used 15 vCPU-hours."]}}